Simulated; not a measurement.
{"title": "First ligand exchange, on α-cristobalite SiO₂(101) with 4.9 single silanols per nm²: SnMe₄ binds at O–H and loses Me as CH₄", "sort": "first ligand exchange", "process": "Steps of this sort occur in a precursor's half-cycle of atomic layer deposition. These molecules and this surface are one of many combinations that were calculated for comparison, and need not be a working process.", "equation": "O–H* + SnMe₄ → O–SnMe₃* + CH₄", "notation": "A star marks what is bound to the surface. Me is methyl.", "surface": "α-cristobalite SiO₂(101) with 4.9 single silanols per nm²", "molecules": ["SnMe₄, tetramethyltin", "CH₄, methane"], "series": [{"series": "on several surfaces: SnMe₄ binds at X–H and loses Me as CH₄", "what_changes": "the surface", "here": "α-cristobalite SiO₂(101) with 4.9 single silanols per nm²"}, {"series": "on α-cristobalite SiO₂(101) with 4.9 single silanols per nm²: MMe₄ binds at O–H and loses Me as CH₄", "what_changes": "the central atom M", "here": "Sn"}, {"series": "on α-cristobalite SiO₂(101) with 4.9 single silanols per nm²: SnL₄ binds at O–H and loses L as HL", "what_changes": "the ligand L", "here": "Me"}, {"series": "on α-cristobalite SiO₂(101) with 4.9 single silanols per nm²: a precursor of Sn binds at O–H and loses Me as CH₄", "what_changes": "the rest of the precursor", "here": "SnMe₄"}], "method": {"slab": "The slab was cut from the bulk crystal, with two sheets of tetrahedra. Its lowest layers are held at the bulk's places, and their cut bonds are capped with H. Its top was annealed with the learned potential PET-MAD-S 1.6, and r²SCAN+rVV10 then chose among several forms. The cell has r²SCAN+rVV10's own lattice constants. For this record DFT relaxed all but the 40 held atoms of the slab's 112 (Si₃₂H₁₆O₆₄), in a periodic cell of 12.86 by 12.86 Å at 99° (1.63 nm²) that is 25 Å high. Any DFT that went into making the slab beforehand, as for its lattice constants, was done in our DFT code, another plane-wave PAW code.", "dft": "Plane-wave PAW DFT in VASP 6.6.1, with a cutoff of 500 eV, the Γ point alone, Gaussian smearing of 0.01 eV and a dipole correction. Each gas is one molecule in a box, at the same cutoff. The PAW datasets are VASP's C_GW_new, H_GW, O_GW_new, Si and Sn_d, whose projectors are applied in real space on slabs. Structures were converged on r²SCAN+rVV10's own forces, to 0.03 eV/Å unless a doubt says otherwise, by our optimiser, in which a learned potential only chooses the next point. Each energy is then a single point from a fresh start, with its total moment held at a whole number. Where a closed shell on a slab had orbitals that polarise easily, or a narrow gap, a start with opposed moments was tried too, and a triplet if that won, if the gap was narrow or, in r²SCAN+rVV10, if one atom had filled and empty levels close together. A molecule with a small gap was tried at other total moments. Other methods began from r²SCAN+rVV10's moments, and on a slab kept an open shell's total. The lowest state is given, and that search can miss a lower one. The values in HSE06-D3(BJ), rev-vdW-DF2 and RPBE are such single points on r²SCAN+rVV10's structures, and not those methods' own minima or saddles. RPBE has no dispersion term, so can put a state that dispersion binds, as it does a large adsorbed molecule, far too high. Short launches in RPBE start each run, seed its spins, and print the charges of r²SCAN+rVV10's orbitals, which they then hold still. Their energies and forces, of which VASP can warn, aren't used.", "search": "Paths were searched with the potential PET-MAD (PET-MAD-S 1.6, learned from r²SCAN without spin), with D3(BJ) added. From 16 choices of reacting atoms it relaxed 217 poses with the bonds half made, tried to climb from 32 of them to saddles, and drove the bonds from 20 other starts, and found 48 paths, repeats included. The choices were of these sorts: at an OH bonded to one Si, with that group's own hydrogen; at an OH bonded to one Si, with the proton of a neighbour, an OH bonded to one Si; at an OH bonded to one Si, with that group's own hydrogen, from a start that also touches an OH bonded to one Si. A second learned potential made 189 further searches for saddles and relaxed 200 poses of the adsorbed gas. The path that is given began as the second potential's proposal. 10 of the lowest paths were then tried in DFT. The record gives one that runs downhill from the gas if there is one, and otherwise the lowest, preferring those without side reactions. Each saddle has a negative curvature in DFT, and was followed down on both sides. A lower path, or another reaction altogether, may exist. Any barrier between the gas and the path's start wasn't searched for in DFT.", "clusters": "A value “on a cluster” is the slab's in HSE06-D3(BJ), plus the named method's less HSE06-D3(BJ)'s on C4H20O2Si2Sn, which is cut from each structure around the reacting atoms, with H on its 6 cut bonds. A gas is its own cluster. Those runs are PySCF's, all-electron and scalar-relativistic (X2C), with density fitting and no counterpoise correction. The functionals are in x2c-TZVPPall with added diffuse functions, and the VV10 and rVV10 terms are evaluated on densities that were converged without them. CCSD(T) is on restricted Hartree–Fock orbitals in x2c-TZVPPall, with a frozen core, and without the empty natural orbitals that MP2 and HSE06 hardly fill. MP2 adds those orbitals and the step to x2c-QZVPPall with diffuse functions, without extrapolating. Whatever the cluster leaves out, such as most of a molecule's binding by dispersion, stays the hybrid's. As a test of the cut, the change from r²SCAN+rVV10 to HSE06-D3(BJ) in the barrier differs by 0.03 eV between cluster and slab, or 3% of that value. In six other cases, ωB97M-V's values on a cluster lay a mean 0.07 eV (6%) from its values on the whole slab in our DFT code, mostly binding more, and 0.19 eV (25%) for one adsorption.", "zero_point_terms": "They are harmonic, from the vibrations of 14 atoms at and around the reacting bonds, with all the others held. Each is for r²SCAN+rVV10's own states, and needn't suit a method whose value is between others. None is given for a value whose free molecule isn't wholly among those atoms. DFT's are from central differences of 0.03 Å, which soften the turning of an X–H, so that a free H₂'s or HF's reads up to about 200i cm⁻¹. "}, "known_errors": ["This sort of step missed our check against measurements. Against 4 measured apparent activation energies, of silanes with silica's OH and of water with Al–CH₃, with zero-point terms added, r²SCAN+rVV10 was off by 0.27 eV on average (31% of their mean size), and too low in 2. On the same structures the error was 0.26 eV (30%) in HSE06-D3(BJ), 0.28 eV (33%) in rev-vdW-DF2, 0.48 eV (56%) in RPBE. Of 5 differences over 0.3 eV between those cases, r²SCAN+rVV10 had the right sign in 3, and was off by 0.45 eV (55%) on average. One reference was measured in supercritical CO₂, and one is our slope through two measured rates. No barrier of a metal precursor, or on a nitride, was checked. As a rough test of energies, one molecule's ligand exchanges in r²SCAN+rVV10 released this share of a whole cycle's measured heat, which includes the film's condensation: 72% for Al₂O₃. These checks, and any counts of repeated searches, are from calculations in our DFT code, another code. On our DFT code's structures for 81 cases, VASP's barriers and energies differed from that code's by a mean 0.016 eV in r²SCAN+rVV10 (1.4% of their mean size), by 0.009 eV or less in HSE06-D3(BJ) and RPBE (under 1%), and by 0.031 eV in rev-vdW-DF2 (3%). In the 38 quickest of 64 cases that were repeated whole, r²SCAN+rVV10's values differed by a median 0.013 eV (1%). But three of those searches ended with another path or site, and had values up to fourfold, or 1.5 eV, apart.", "In 97 random steps of this kind, searched with one potential, a second search with twice the tries found a path more than 0.1 eV lower, or one with no barrier, in 16, where barriers averaged 0.9 eV. Three slower ones hadn't ended, and neither search can find a mechanism that wasn't among its routes.", "In our DFT code, a finer k-mesh moved barriers and reaction energies by under 0.01 eV on average (under 1%), and by 0.17 eV at most.", "Energies are electronic ones, extrapolated to no smearing, with no zero-point, thermal or entropy terms and no spin–orbit coupling. They hold for this slab and coverage, and the slab's size wasn't varied for this case."], "reacting_bonds": {"site_and_mechanism": "at an OH bonded to one Si, with that group's own hydrogen, from a start that also touches an OH bonded to one Si (as the search began, since a pair that it drew together doesn't meet on the path)", "bonds_to_form": ["H102–C118", "Sn113–O98"], "bonds_to_break": ["O98–H102", "Sn113–C118"], "pairs_that_the_search_drew_together": ["Sn113–O106"]}, "outcome": "One saddle was found on the path.", "values": [{"quantity": "barrier", "definition": "The energy of the saddle less that of the path's start.", "eV": {"r²SCAN+rVV10": 1.12, "CCSD(T) on a cluster": 1.39, "HSE06-D3(BJ)": 1.23, "rev-vdW-DF2": 1.05, "RPBE": 1.34, "ωB97M-V on a cluster": 1.32}, "agreement": "The slab's 3 methods with dispersion span 0.18 eV, or 16% of r²SCAN+rVV10's value.", "zero_point_term_to_add_eV": {"r²SCAN+rVV10": -0.09}}, {"quantity": "saddle's energy from the gas", "definition": "The energy of the saddle less that of the reactants apart. It's negative where the saddle lies below the gas's level.", "eV": {"r²SCAN+rVV10": 0.61, "CCSD(T) on a cluster": 0.85, "HSE06-D3(BJ)": 0.68, "rev-vdW-DF2": 0.62, "RPBE": 1.6, "ωB97M-V on a cluster": 0.77}, "agreement": "The slab's 3 methods with dispersion agree on the sign, and span 0.07 eV, or 11% of r²SCAN+rVV10's value. RPBE, without dispersion, has the same sign as r²SCAN+rVV10."}, {"quantity": "reverse barrier", "definition": "The energy of the saddle less that of the path's end.", "eV": {"r²SCAN+rVV10": 2.08, "CCSD(T) on a cluster": 2.36, "HSE06-D3(BJ)": 2.15, "rev-vdW-DF2": 1.98, "RPBE": 2.15, "ωB97M-V on a cluster": 2.26}, "agreement": "The slab's 3 methods with dispersion span 0.17 eV, or 8% of r²SCAN+rVV10's value.", "zero_point_term_to_add_eV": {"r²SCAN+rVV10": -0.08}}, {"quantity": "largest rise", "definition": "Each method's own largest rise from one state to a later one, between the reactants and the products, among the states that it calculated. In r²SCAN+rVV10 it's from the path's start to the saddle.", "eV": {"r²SCAN+rVV10": 1.12, "CCSD(T) on a cluster": 1.39, "HSE06-D3(BJ)": 1.23, "rev-vdW-DF2": 1.05, "RPBE": 1.6, "ωB97M-V on a cluster": 1.32}, "agreement": "The slab's 3 methods with dispersion span 0.18 eV, or 16% of r²SCAN+rVV10's value.", "zero_point_term_to_add_eV": {"r²SCAN+rVV10": -0.09}}, {"quantity": "adsorption energy", "definition": "The energy of the path's start less that of the reactants apart. It's negative where the gas binds, before it reacts. Only places near the reacting sites were searched.", "eV": {"r²SCAN+rVV10": -0.5, "CCSD(T) on a cluster": -0.54, "HSE06-D3(BJ)": -0.55, "rev-vdW-DF2": -0.43, "RPBE": 0.27, "ωB97M-V on a cluster": -0.55}, "agreement": "The slab's 3 methods with dispersion agree on the sign, and span 0.12 eV, or 24% of r²SCAN+rVV10's value. RPBE, without dispersion, has the opposite sign to r²SCAN+rVV10."}, {"quantity": "reaction energy", "definition": "The energy of the products apart less that of the reactants apart. It's negative where the step releases energy. The surface after was relaxed from this path's end, and may not be in its lowest form.", "eV": {"r²SCAN+rVV10": -1.3, "CCSD(T) on a cluster": -1.36, "HSE06-D3(BJ)": -1.31, "rev-vdW-DF2": -1.23, "RPBE": -0.69, "ωB97M-V on a cluster": -1.34}, "agreement": "The slab's 3 methods with dispersion agree on the sign, and span 0.08 eV, or 6% of r²SCAN+rVV10's value. RPBE, without dispersion, has the same sign as r²SCAN+rVV10."}, {"quantity": "reaction energy before anything leaves", "definition": "The energy of the path's end less that of the reactants apart.", "eV": {"r²SCAN+rVV10": -1.46, "CCSD(T) on a cluster": -1.51, "HSE06-D3(BJ)": -1.47, "rev-vdW-DF2": -1.36, "RPBE": -0.54, "ωB97M-V on a cluster": -1.49}, "agreement": "The slab's 3 methods with dispersion agree on the sign, and span 0.11 eV, or 8% of r²SCAN+rVV10's value. RPBE, without dispersion, has the same sign as r²SCAN+rVV10."}, {"quantity": "desorption energy of what leaves", "definition": "The energy of the products apart less that of the path's end. It includes the surface's relaxation afterwards, and no barrier to it was searched for.", "eV": {"r²SCAN+rVV10": 0.17, "CCSD(T) on a cluster": 0.15, "HSE06-D3(BJ)": 0.16, "rev-vdW-DF2": 0.13, "RPBE": -0.15, "ωB97M-V on a cluster": 0.15}, "agreement": "The slab's 3 methods with dispersion agree on the sign, and span 0.04 eV, or 24% of r²SCAN+rVV10's value. RPBE, without dispersion, has the opposite sign to r²SCAN+rVV10.", "zero_point_term_to_add_eV": {"r²SCAN+rVV10": -0.02}}], "rate_constants": {"about": "log₁₀ of rates in s⁻¹ over one saddle at one site, by harmonic transition-state theory. Each takes its method's energies, and r²SCAN+rVV10's quantum vibrations of the atoms that the zero-point terms cover, with those under 50 cm⁻¹ raised to that. The spread is that of the methods with dispersion. It isn't the whole error, since tunnelling, other paths, anharmonic motion and the other atoms' entropy are left out. None is given where a barrier is too low for the theory, or from a molecule that the method binds by under 3kT. They haven't been checked against measurements, and aren't rates of growth or etching.", "tables": [{"of": "From the path's start over the saddle. The molecule can desorb instead, so this doesn't rank gases by how readily they react.", "rates": [{"celsius": 100, "log10_per_second": {"r²SCAN+rVV10": -1.9, "CCSD(T) on a cluster": -5.7, "HSE06-D3(BJ)": -3.5, "rev-vdW-DF2": -1.0, "RPBE": null, "ωB97M-V on a cluster": -4.7}, "spread_in_decades": 4.7}, {"celsius": 200, "log10_per_second": {"r²SCAN+rVV10": 0.9, "CCSD(T) on a cluster": -2.0, "HSE06-D3(BJ)": -0.3, "rev-vdW-DF2": 1.6, "RPBE": null, "ωB97M-V on a cluster": -1.2}, "spread_in_decades": 3.6}, {"celsius": 300, "log10_per_second": {"r²SCAN+rVV10": 2.8, "CCSD(T) on a cluster": 0.4, "HSE06-D3(BJ)": 1.8, "rev-vdW-DF2": 3.4, "RPBE": null, "ωB97M-V on a cluster": 1.0}, "spread_in_decades": 3.0}, {"celsius": 400, "log10_per_second": {"r²SCAN+rVV10": 4.1, "CCSD(T) on a cluster": 2.0, "HSE06-D3(BJ)": 3.2, "rev-vdW-DF2": 4.6, "RPBE": null, "ωB97M-V on a cluster": 2.6}, "spread_in_decades": 2.6}]}, {"of": "Backwards from the path's end over the saddle. The molecule can desorb instead, so this doesn't rank gases by how readily they react.", "rates": [{"celsius": 100, "log10_per_second": {"r²SCAN+rVV10": -16.4, "CCSD(T) on a cluster": -20.2, "HSE06-D3(BJ)": -17.4, "rev-vdW-DF2": -15.1, "RPBE": null, "ωB97M-V on a cluster": -18.9}, "spread_in_decades": 5.1}, {"celsius": 200, "log10_per_second": {"r²SCAN+rVV10": -10.8, "CCSD(T) on a cluster": -13.9, "HSE06-D3(BJ)": -11.6, "rev-vdW-DF2": null, "RPBE": null, "ωB97M-V on a cluster": -12.8}}, {"celsius": 300, "log10_per_second": {"r²SCAN+rVV10": -7.2, "CCSD(T) on a cluster": null, "HSE06-D3(BJ)": null, "rev-vdW-DF2": null, "RPBE": null, "ωB97M-V on a cluster": null}}]}]}, "notes": ["A separate search over sites and conformers found no product of this equation alone that lies more than 0.05 eV below this path's.", "HSE06-D3(BJ)'s exact exchange is on VASP's coarser grid (PRECFOCK = Fast). "], "states": {"about": "All of these are r²SCAN+rVV10's, unless a key names another method. An atom's number is its place in the cell, and a bonded neighbour is any atom within about 1.3 times the sum of the covalent radii, which at a saddle can be a mere contact. Energies count from the surface before the step, with any arriving gas far away. An imaginary wavenumber is from DFT's curvature along a direction that the optimiser's model gave, so its size is roughly a lower limit. Stiff vibrations are the harmonic ones above 1300 cm⁻¹, of the atoms around the reacting bonds alone. A slab's gap and edges are those of the whole thin slab at its k-points, surface states and underside included, so they aren't the material's own. Where a molecule has no bound empty level, its LUMO is a state of its box. The dipole is the whole cell's, and is positive where its positive end is on top. Bader's charges are from VASP's smooth valence density, in basins that critic2 found, and in tests lay up to 0.23 e from those of our DFT code (about 6% of Si's, and 10% of H's). ", "in_order": [{"state": "the surface before the step", "is": "a minimum", "lengths_Å": {"O98–H102": 0.97}, "stiff_vibrations_per_cm": [3705, 3774], "bonded_neighbours_Å": {"O98": "H102 0.97, Si74 1.63", "H102": "O98 0.97", "O106": "H110 0.96, Si82 1.63"}, "bader_charges_e": {"O98": -1.49, "H102": 0.69, "O106": -1.48}, "gap_eV": {"r²SCAN+rVV10": 6.71, "HSE06-D3(BJ)": 7.75}, "band_edges_from_the_vacuum_eV": {"r²SCAN+rVV10": {"highest_filled": -8.31, "lowest_empty": -1.59}, "HSE06-D3(BJ)": {"highest_filled": -9.19, "lowest_empty": -1.44}}, "dipole_e_Å": -0.1}, {"state": "the arriving gas", "is": "a molecule of SnC₄H₁₂", "lengths_Å": {"Sn113–C118": 2.16}, "stiff_vibrations_per_cm": [1448, 1451, 3029, 3122, 3123], "bonded_neighbours_Å": {"Sn113": "C114 2.16, C118 2.16, C126 2.16, C122 2.16", "C118": "H121 1.09, H120 1.09, H119 1.09, Sn113 2.16"}, "bader_charges_e": {"Sn113": 1.55, "C118": -0.37}, "homo_lumo_gap_eV": {"r²SCAN+rVV10": 6.32, "HSE06-D3(BJ)": 6.57}}, {"state": "the path's start", "is": "a minimum", "energy_eV": -0.5, "lengths_Å": {"H102–C118": 2.85, "Sn113–O98": 3.48, "O98–H102": 0.97, "Sn113–C118": 2.16, "Sn113–O106": 5.17}, "stiff_vibrations_per_cm": [1453, 1455, 3027, 3119, 3124, 3693, 3770], "bonded_neighbours_Å": {"O98": "H102 0.97, Si74 1.63", "H102": "O98 0.97", "O106": "H110 0.96, Si82 1.62", "Sn113": "C122 2.15, C114 2.16, C118 2.16, C126 2.17", "C118": "H119 1.09, H120 1.09, H121 1.09, Sn113 2.16"}, "bader_charges_e": {"O98": -1.5, "H102": 0.69, "O106": -1.49, "Sn113": 1.56, "C118": -0.38, "sum over the atoms from the gas": 0.03}, "gap_eV": {"r²SCAN+rVV10": 5.24, "HSE06-D3(BJ)": 5.95}, "dipole_e_Å": 0.02}, {"state": "the saddle", "is": "a saddle", "energy_eV": 0.61, "lengths_Å": {"H102–C118": 1.27, "Sn113–O98": 2.77, "O98–H102": 1.4, "Sn113–C118": 2.39, "Sn113–O106": 4.61}, "angles_deg": {"O98–H102–C118": 174, "Sn113–C118–H102": 64, "H102–O98–Sn113": 50, "C118–Sn113–O98": 62}, "imaginary_wavenumber_per_cm": 709, "stiff_vibrations_per_cm": [1342, 1372, 1452, 1602, 2986, 3080, 3135, 3514], "bonded_neighbours_Å": {"O98": "Si74 1.59", "H102": "C118 1.27, Sn113 2.17", "O106": "H110 0.98, Si82 1.63", "Sn113": "C126 2.13, C122 2.13, C114 2.16, C118 2.39, H102 2.17", "C118": "H121 1.09, H119 1.09, H120 1.10, H102 1.27, Sn113 2.39"}, "bader_charges_e": {"O98": -1.51, "H102": 0.38, "O106": -1.5, "Sn113": 1.65, "C118": -0.42}, "gap_eV": {"r²SCAN+rVV10": 5.54, "HSE06-D3(BJ)": 6.27}, "dipole_e_Å": 0.58}, {"state": "the path's end", "is": "a minimum", "energy_eV": -1.46, "lengths_Å": {"H102–C118": 1.09, "Sn113–O98": 2.03, "O98–H102": 3.0, "Sn113–C118": 4.4, "Sn113–O106": 4.53}, "bonded_neighbours_Å": {"O98": "Si74 1.60, Sn113 2.03", "H102": "C118 1.09", "O106": "H110 0.96, Si82 1.63", "Sn113": "O98 2.03, C114 2.14, C126 2.14, C122 2.14", "C118": "H121 1.09, H119 1.09, H120 1.09, H102 1.09"}, "bader_charges_e": {"O98": -1.5, "H102": 0.0, "O106": -1.45, "Sn113": 1.74, "C118": -0.01}, "gap_eV": {"r²SCAN+rVV10": 5.71, "HSE06-D3(BJ)": 6.43}, "dipole_e_Å": 0.35}, {"state": "the surface after the step", "is": "a minimum", "lengths_Å": {"Sn113–O98": 2.03, "Sn113–O106": 4.33}, "stiff_vibrations_per_cm": [3689], "bonded_neighbours_Å": {"O98": "Si74 1.60, Sn113 2.03", "O106": "H110 0.97, Si82 1.63", "Sn113": "O98 2.03, C114 2.14, C126 2.14, C122 2.14"}, "bader_charges_e": {"O98": -1.5, "O106": -1.48, "Sn113": 1.73}, "gap_eV": {"r²SCAN+rVV10": 5.75, "HSE06-D3(BJ)": 6.49}, "band_edges_from_the_vacuum_eV": {"r²SCAN+rVV10": {"highest_filled": -6.98, "lowest_empty": -1.24}, "HSE06-D3(BJ)": {"highest_filled": -7.57, "lowest_empty": -1.08}}, "dipole_e_Å": 0.32}, {"state": "the leaving gas", "is": "a molecule of CH₄", "lengths_Å": {"H102–C118": 1.09}, "bonded_neighbours_Å": {"H102": "C118 1.09", "C118": "H119 1.09, H120 1.09, H102 1.09, H121 1.09"}, "bader_charges_e": {"H102": 0.0, "C118": 0.0}, "homo_lumo_gap_eV": {"r²SCAN+rVV10": 9.68, "HSE06-D3(BJ)": 10.15}}]}, "structures": {"about": "Positions in Å of the reacting groups and the atoms that hold them, with the vacuum along +z. The slab is periodic in its plane, so two bonded atoms may be printed a cell apart. The minima and saddles are r²SCAN+rVV10's.", "the path's start": "Si74 1.21 10.66 12.36; Si82 1.32 15.41 12.78; O98 1.40 11.38 13.81; H102 2.30 11.37 14.18; O106 1.17 14.70 14.22; H110 1.10 13.74 14.23; Sn113 -0.35 10.40 16.66; C114 -1.21 10.17 18.62; H115 -0.86 9.25 19.08; H116 -2.30 10.13 18.56; H117 -0.93 11.01 19.26; C118 1.80 10.52 16.85; H119 2.11 10.16 17.83; H120 2.14 11.55 16.73; H121 2.27 9.89 16.09; C122 -0.92 8.72 15.43; H123 -0.48 7.80 15.82; H124 -2.00 8.63 15.43; H125 -0.58 8.86 14.40; C126 -1.17 12.22 15.80; H127 -0.71 13.09 16.26; H128 -0.95 12.21 14.73; H129 -2.25 12.23 15.97", "the saddle": "Si74 1.13 10.68 12.46; Si82 1.30 15.33 12.74; O98 1.13 11.45 13.85; H102 1.76 11.17 15.06; O106 0.99 14.52 14.12; H110 1.12 13.55 14.06; Sn113 0.06 10.53 16.24; C114 0.23 10.11 18.35; H115 0.95 9.30 18.53; H116 -0.74 9.80 18.73; H117 0.55 11.00 18.90; C118 2.40 11.03 16.15; H119 2.29 11.73 16.98; H120 3.25 11.40 15.56; H121 2.69 10.04 16.51; C122 -0.32 8.73 15.18; H123 0.62 8.21 14.98; H124 -0.95 8.09 15.81; H125 -0.83 8.93 14.24; C126 -1.07 12.30 15.94; H127 -0.40 13.17 15.99; H128 -1.53 12.26 14.96; H129 -1.84 12.39 16.71", "the path's end": "Si74 1.16 10.63 12.41; Si82 1.30 15.44 12.75; O98 1.26 11.30 13.86; H102 3.10 13.12 15.36; O106 0.90 14.76 14.18; H110 1.42 14.00 14.46; Sn113 0.92 10.48 15.68; C114 2.87 9.93 16.36; H115 3.28 9.17 15.69; H116 2.81 9.51 17.36; H117 3.52 10.80 16.37; C118 3.55 14.00 15.83; H119 2.85 14.49 16.50; H120 3.87 14.70 15.06; H121 4.42 13.67 16.40; C122 -0.40 8.83 15.35; H123 0.16 7.90 15.29; H124 -1.12 8.77 16.17; H125 -0.95 8.97 14.42; C126 0.01 12.15 16.67; H127 0.70 12.99 16.72; H128 -0.88 12.45 16.10; H129 -0.30 11.88 17.68"}, "run_times": ["search for the step's paths with the learned potential PET-MAD and D3(BJ) (129 atoms): 6,452 s on 16 vCPUs (AMD EPYC).", "first guesses at the step's saddles with the learned potential PET-MAD and D3(BJ) (129 atoms): 431 s on 16 vCPUs (AMD EPYC).", "searches for saddles and their ends with a learned potential, and not DFT, 3 runs (129 atoms): 59 to 445 s each on one shared H100.", "relaxations with a learned potential, and not DFT, 2 runs (124 to 129 atoms): 27 to 59 s each on one shared H100.", "checks of the proposed structures with the learned potential PET-MAD and D3(BJ), 2 runs (129 atoms): 107 to 304 s each on 8 vCPUs (AMD EPYC, Intel Xeon).", "search for the lowest product with the learned potential PET-MAD and D3(BJ) (129 atoms): 653 s on 16 vCPUs (AMD EPYC).", "single points of a molecule or a capped cluster in HSE06-D3(BJ), ωB97M-V, r²SCAN+rVV10, in a triple-zeta basis, in PySCF, 7 runs (5 to 29 atoms): 11 to 406 s each on 8 vCPUs (AMD EPYC, Intel Xeon).", "CCSD(T) of a molecule or a capped cluster in a triple-zeta basis, with MP2 in a quadruple-zeta one, in PySCF, 3 runs (5 to 17 atoms): 8 to 234 s each on 8 vCPUs (AMD EPYC, Intel Xeon).", "CCSD(T) of a molecule or a capped cluster in a triple-zeta basis, with MP2 in a quadruple-zeta one, in PySCF, 4 runs (24 to 29 atoms): 1,655 to 3,439 s each on 16 vCPUs (AMD EPYC, Intel Xeon)."]}